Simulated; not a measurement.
{"formula": "LaAg2O4", "space_group": "I4_1/a", "property": "relaxed structure and formation energy", "method": {"name": "r²SCAN", "program": "dft", "known_error": "On oxides and halides in our tests, it missed measured formation enthalpies by 0.07 eV per atom and volumes by 1% on average. Its competing phases and elements may have used any of our builds. Put on one zero, their energies agreed within 0.13 meV per atom in nine of ten, but about one magnetic run in fifty ended in another state."}, "notes": ["A learned potential took the relaxation's first steps, and DFT finished it. No distortion of lower symmetry was looked for, except any that an order of spins or orbitals brings, so the crystal may be unstable against one.", "The hull is built from a list of measured and predicted phases of these elements, in the same method. Most of those were relaxed by a learned potential and then loosely by DFT, which in a few left the potential's cell as it was.", "In our tests the cohesive energies of 22 transition metals missed by 0.4 eV per atom on average, and a compound carries its elements' errors in proportion.", "The formation energy is relative to fcc Ag, double hcp La and O₂ molecules.", "r²SCAN can choose the wrong magnetic order, or give one to a crystal that really has none."], "caution": "Some of these results are doubtful; see the notes after them.", "values": {"formation_energy_eV_per_atom": -1.489, "energy_above_hull_meV_per_atom": 0, "cohesive_energy_eV_per_atom": 4.49, "band_gap_eV": 0.52, "gap_is_direct": false, "least_direct_gap_eV": 0.56, "density_g_per_cm3": 7.2, "volume_Å3_per_atom": 13.8, "magnetic_order": "antiferromagnetic", "kind_of_order_is_decided_in_this_method": true, "net_moment_μB_per_formula_unit": 0.0, "dimensions_of_bonding": 3, "is_polar": false, "nearest_neighbours_Å": {"Ag–O": 2.07, "La–O": 2.53}, "neighbours": {"La": "8 O (4 at 2.53 and 4 at 2.55 Å) [distorted LaO₈ triangular dodecahedron]", "Ag": "4 O (2 at 2.07 and 2 at 2.08 Å) and 2 Ag at 3.05 Å [AgO₄ square, angles 84 to 96°]", "O": "2 Ag at 2.07 and 2.08 Å (109° apart) and 2 La at 2.53 and 2.55 Å"}, "shortest_distances_of_other_pairs_Å": {"La–Ag": 3.65}, "lowest_mixture_of_other_formulas": [{"formula": "LaAgO3", "space_group": "Pbcm", "share_of_atoms": 0.714, "formation_energy_eV_per_atom": -1.993, "structure_is_by_analogy": true}, {"formula": "AgO", "space_group": "P2_1/c", "share_of_atoms": 0.286, "formation_energy_eV_per_atom": -0.156, "structure_is_from": "the Materials Project"}], "energy_above_that_mixture_meV_per_atom": -21}, "structure": {"origin_choice": 2, "cell": {"a": 6.103, "c": 10.373}, "sites": [["La", "4a", 0, 0.25, 0.125], ["Ag", "8d", 0, 0, 0.5], ["O", "16f", 0.1484, 0.0495, 0.3217]], "relaxed_in": "r²SCAN", "before_relaxation": {"source": "a guess, made by putting other elements into a known structure and scaling its cell", "space_group": "I4_1/a", "origin_choice": 2, "cell": {"a": 6.151, "c": 10.505}, "sites": [["La", "4a", 0, 0.25, 0.125], ["Ag", "8d", 0, 0, 0.5], ["O", "16f", 0.1484, 0.0479, 0.3219]]}}, "notes_on_the_results": {"notes": ["Through its 8 O, La shares edges with 4 La and 4 Ag, and corners with 8 Ag. Through its 4 O, Ag shares edges with 2 La, and corners with 4 La and 4 Ag (Ag–O–Ag 109°).", "Another structure of this formula, one built by analogy with a form of LaCu₂O₄, in space group C2/c, is level with the crystal, and has nearly the same volume.", "In its magnetic order, a distortion strains the crystal by up to 2.1% and shifts atoms by up to 0.07 Å, which is averaged out in the structure that is given. Before that averaging, half of Ag has 4 O (2 at 2.01 and 2 at 2.02 Å) and half has 4 O (2 at 2.13 and 2 at 2.14 Å).", "The band gap is indirect, from a point near k = (0.1, 0.33, 0.58) to the zone-boundary point k = (0, 0, 1). The least direct gap lies at a point near k = (0.01, 0.31, 0.65). Here k is in the reciprocal axes of the conventional cell.", "Without a U, the gap in r²SCAN of a compound with moments on an open d shell can be several times too narrow."]}, "run_times": {"relaxation_and_ground_state": ["The learned potential PET-MAD, first guess at the structure, which DFT may not use (14 atoms): 14 s on 4 vCPUs (AMD EPYC).", "r²SCAN single point, 4 runs (14 atoms): from 12 s (5×5×5 k-mesh, light settings) to 23 s (4×4×4 k-mesh, spin-polarised) on 4 vCPUs, summing to 73 s.", "r²SCAN single point, 9 runs (spin-polarised): from 6 s (14 atoms, 5×5×5 k-mesh, light settings) to 51 s (28 atoms, 64 k-points, light settings) on 16 vCPUs, summing to 3.1 min.", "r²SCAN relaxation, 2 runs (14 atoms, 200 k-points, spin-polarised): 11 s (5 steps) and 41 s (10 steps) on 16 vCPUs (AMD EPYC).", "r²SCAN single point with band energies, 4 runs (14 atoms, 192 k-points, spin-polarised): from 11 s (bands at 45 k-points) to 25 s (bands at 345 k-points) on 16 vCPUs, summing to 71 s.", "Together these used 89 vCPU-minutes."]}}